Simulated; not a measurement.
{"formula": "YAcCo4B4", "space_group": "P4/mmm", "property": "optical response and colour of a metal", "method": {"name": "r²SCAN", "program": "dft", "known_error": "In our tests on 21 metals, its reflectance near 633 nm missed the measured one by 4 percentage points in the median, but by 19 to 28 in copper, TiN and AuAl₂, and in an earlier test by 38 in VN."}, "notes": ["The spectrum is that of independent particles, without local fields or spin–orbit coupling. The free electrons' damping isn't calculated, but taken as 0.1 eV. The transitions between bands are smeared by 0.1 eV, and their lifetimes, which would smooth peaks and dips, are left out.", "A reflectance is a flat surface's at normal incidence, and the colour is that of its mirror reflection in daylight. They and ε are means over polarisations. The film is free-standing and has that mean ε, and the sunlight is AM1.5G. The sphere is far smaller than the wavelength, and a value for a range is a mean over photon energy.", "The lowest plasmon is taken as the first energy at which ε₁ rises through zero with an ε₂ under 2, or under 5 if that zero is sharp. The strongest peak of energy loss can lie far higher. Over 8 eV ε₁ often grazes zero, so the plasmon can be many eV wide, and another zero could have counted. Its energy hasn't been tested against measurement.", "The remaining notes are on the crystal's structure and ground state.", "r²SCAN puts the magnetic metals Cr, Fe and Co too low in energy beside many of their compounds, so one that has been made can seem unstable, most of all where that element is among its competing phases."], "values": {"unscreened_plasma_energy_of_free_electrons_eV": 3.25, "least_unscreened_plasma_energy_over_polarisations_eV": 3.14, "polarisation_of_plasmon_and_onset": "none, as they are those of the mean ε", "lowest_plasmon_eV": 13.76, "interband_onset_eV": null, "reflectance_percent": {"450 nm": 40, "550 nm": 48, "633 nm": 52, "650 nm": 52}, "permittivity_at_633_nm": {"ε1": 0.39, "ε2": 16}, "interband_ε2": {"0.5 eV": 59, "0.75 eV": 35, "1 eV": 30, "1.25 eV": 24, "1.5 eV": 23, "2 eV": 16, "3 eV": 9.5, "5 eV": 7.1}, "colour_CIELAB": {"L*": 75, "a*": 2, "b*": 8, "C*": 8}, "sunlight_absorbed_by_an_opaque_piece_percent": 47, "daylight_through_a_10_nm_film_percent": 31, "width_of_hyperbolic_range_eV": 0.0, "absorption_of_a_small_sphere_in_water_um2_per_um3": {"400 to 700 nm": 20, "700 to 1350 nm": 5.8}, "mean_interband_ε2_from_800_to_2500_nm": 32}, "structure": {"cell": {"a": 3.572, "c": 10.08}, "sites": [["Y", "1a", 0, 0, 0], ["Ac", "1d", 0.5, 0.5, 0.5], ["Co", "4i", 0, 0.5, 0.2302], ["B", "2g", 0, 0, 0.3135], ["B", "2h", 0.5, 0.5, 0.1439]], "relaxed_in": "r²SCAN", "starting_structure": "a guess, made by putting other elements into another crystal's structure, and relaxing or resizing it with learned potentials"}, "ground_state": {"method": "r²SCAN", "program": "dft", "energy_above_hull_meV_per_atom": 3, "magnetic_order": "none"}, "notes_on_the_results": {"notes": ["The free electrons' plasma energy is 3.25 eV (3.1 across c and 3.5 along c). The mean ε₁ first rises through zero at 0.90 eV, but with an ε₂ of 31 that is too damped to count as a plasmon. The lowest zero that is sharp, or has little loss, is the plasmon at 13.76 eV.", "Up to 8 eV, the mean ε₂ of the transitions between bands has a local peak of 59 at 0.5 eV. It is already over 1 at 0.3 eV, the lowest energy that is looked at, so no onset is given. A clear window, in which it stays under 1 just above the plasmon, is looked for only where the plasmon lies under 5 eV.", "At 633 nm, by axis, ε is 2.7 + 20i across c and −4.3 + 9.7i along c.", "The absorption of a small sphere of it in water has no strong, clear peak between 0.5 and 5 eV, but rises to 62 μm² per μm³ by 5 eV. The sphere's plasmon needs ε₁ near −3.5 and a small ε₂.", "From 0.77 eV to 2.21 eV, ε₁ is negative for one polarisation and positive for another, and that is the widest of several such stretches. But to count as hyperbolic it has to be larger in size than ε₂ in both, and no such range is 0.05 eV wide. Within that stretch it comes nearest at 1.32 eV, where ε is 7.7 + 25i across c and −12 + 23i along c."]}, "run_times": {"this_property": ["r²SCAN single point with independent-particle optics (10 atoms, 432 k-points, 78 empty bands, k·p interpolation between the k-points): 14 min on 4 vCPUs (AMD EPYC)."]}}